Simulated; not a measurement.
{"material": "amorphous NdTaO₄ on GaN", "family": "amorphous insulators on GaN and silicon carbide", "design": {"channel": "GaN", "host": "Ta", "guest": "Nd", "share": 0.5, "nitrogen": 0}, "what": "one periodic stack of amorphous NdTaO₄ and GaN(0001), with two interfaces", "formula": "Ga120Nd17Ta17H18N120O77", "method": "Quenched from the melt with the learned potential PET-MAD, and partly relaxed in r²SCAN (our DFT code) with the channel's inner planes held. The barriers use this stack's line-up, HSE06 edges for the channel, and dielectric-dependent PBE0 edges for the vibrating glass. The channel is two mirrored halves, whose backs are capped with hydrogen and face each other across a gap.", "check_against_measurements": {"summary": "Barriers for holes were compared with 18 photoemission values from three groups, mostly of simple oxides on GaN. A change of insulator within one group's values was 0.63 eV off, against 1.03 eV for predicting no change, but among the metal oxides alone it was hardly better than predicting no change. Barriers for electrons failed the same check (1.6 eV off, no better than no change), and oxynitrides, the interface's own dipole and the other properties are unchecked.", "properties": {"barrier for holes": {"bar": "missed, with an error in a change of 0.63 eV, where 0.5 was allowed and predicting no change gives 1.03", "least_change_taken_as_resolved": "0.65 eV"}}, "failed": {"barrier for electrons": "an error in a change of 1.63 eV, against a bar of 0.50 and 1.60 for predicting no change"}}, "known_limit": "Against 12 measured cases on GaN and SiC, ten of this method's conduction edges were within about 0.8 eV, as often high as low. MgO's was about 3 eV too low, and that of an oxide of Al and Ti 1.5 eV too high. So a change in the barrier for electrons between insulators was no better than predicting none. Where our DFT code holds a lanthanide's 4f shell in the core, it uses pslibrary's PAW files with an added f projector. That projector was set by agreement with VASP, so a repeat in VASP isn't wholly independent.", "caveats": ["The learned potential treated Nd as La. DFT has Nd with its 4f shell in the core, so the edges leave out any 4f levels.", "By our own rule, a cell is partly crystallised if its cations' strongest Bragg peak is over half a perfect crystal's. Glassy ones have 0.15 to 0.4 of it, and some lie between.", "The hybrid's gaps of these glasses can miss those of real films by about 2 eV either way. Silica's is 9.9 eV against a measured 8.9 (Afanas'ev and Stesmans, 2000), and MgO's barriers on GaN are 2.3 eV for holes and 0.1 for electrons, against a measured 1.2 and 2.8 (Supardan and colleagues, 2019)."], "against_photoemission": "This very pair wasn't compared. In the check's Ta₂O₅ on GaN, the insulator's conduction edge over the channel's valence edge is 0.78 eV above one group's measured value, and the barrier for holes is 0.44 eV above one group's measured value. This design may miss by another amount.", "quench_ps": 13.8, "partly_crystallised": false, "strongest_bragg_peak_of_the_cations": 0.247, "barriers_ev": {"electrons": 1.599, "holes": 1.162}, "r2scan_gap_at_one_k_point_ev": 2.219, "largest_force_left_ev_angstrom": 0.16, "structure_from_learned_potential": {"lattice_angstrom": [[9.567, 5.524, 0.0], [-9.567, 5.524, 0.0], [0.0, 0.0, 46.614]], "sites_fractional": [["Ga", 0.9966, 0.4974, 0.6012], ["Ga", 0.1617, 0.8284, 0.6034], ["Ga", 0.9949, 0.9967, 0.5907], ["Ga", 0.1601, 0.3247, 0.6015], ["Ga", 0.3284, 0.6591, 0.6058], ["Ga", 0.3318, 0.1609, 0.6031], ["Ga", 0.4983, 0.4975, 0.6039], ["Ga", 0.667, 0.8323, 0.6018], ["Ga", 0.5022, 0.9987, 0.602], ["Ga", 0.6631, 0.3282, 0.6026], ["Ga", 0.8259, 0.6593, 0.6002], ["Ga", 0.8327, 0.1686, 0.6011], ["N", 0.166, 0.6655, 0.589], ["N", 0.3307, 0.9937, 0.5895], ["N", 0.1671, 0.1618, 0.5868], ["N", 0.3294, 0.4945, 0.5898], ["N", 0.4958, 0.8274, 0.5897], ["N", 0.496, 0.3293, 0.5892], ["N", 0.6621, 0.663, 0.5876], ["N", 0.8305, 0.002, 0.5864], ["N", 0.6641, 0.1639, 0.5873], ["N", 0.8282, 0.4936, 0.5876], ["N", 0.9965, 0.8285, 0.5876], ["N", 0.9986, 0.3329, 0.5873], ["Ga", 0.1676, 0.6665, 0.5469], ["Ga", 0.3332, 0.9992, 0.5469], ["Ga", 0.17, 0.1693, 0.5448], ["Ga", 0.3337, 0.5005, 0.5473], ["Ga", 0.4984, 0.8319, 0.5471], ["Ga", 0.5001, 0.3335, 0.547], ["Ga", 0.6653, 0.6656, 0.5462], ["Ga", 0.8299, 0.0004, 0.5445], ["Ga", 0.6659, 0.1667, 0.546], ["Ga", 0.8324, 0.498, 0.546], ["Ga", 0.0002, 0.8298, 0.5449], ["Ga", 0.9999, 0.3336, 0.5459], ["N", 0.0, 0.5, 0.5325], ["N", 0.1667, 0.8333, 0.5325], ["N", 0.0, 0.0, 0.5325], ["N", 0.1667, 0.3333, 0.5325], ["N", 0.3333, 0.6667, 0.5325], ["N", 0.3333, 0.1667, 0.5325], ["N", 0.5, 0.5, 0.5325], ["N", 0.6667, 0.8333, 0.5325], ["N", 0.5, 0.0, 0.5325], ["N", 0.6667, 0.3333, 0.5325], ["N", 0.8333, 0.6667, 0.5325], ["N", 0.8333, 0.1667, 0.5325], ["Ga", 0.0, 0.5, 0.4905], ["Ga", 0.1667, 0.8333, 0.4905], ["Ga", 0.0, 0.0, 0.4905], ["Ga", 0.1667, 0.3333, 0.4905], ["Ga", 0.3333, 0.6667, 0.4905], ["Ga", 0.3333, 0.1667, 0.4905], ["Ga", 0.5, 0.5, 0.4905], ["Ga", 0.6667, 0.8333, 0.4905], ["Ga", 0.5, 0.0, 0.4905], ["Ga", 0.6667, 0.3333, 0.4905], ["Ga", 0.8333, 0.6667, 0.4905], ["Ga", 0.8333, 0.1667, 0.4905], ["N", 0.1667, 0.6667, 0.4767], ["N", 0.3333, 1.0, 0.4767], ["N", 0.1667, 0.1667, 0.4767], ["N", 0.3333, 0.5, 0.4767], ["N", 0.5, 0.8333, 0.4767], ["N", 0.5, 0.3333, 0.4767], ["N", 0.6667, 0.6667, 0.4767], ["N", 0.8333, 1.0, 0.4767], ["N", 0.6667, 0.1667, 0.4767], ["N", 0.8333, 0.5, 0.4767], ["N", 0.0, 0.8333, 0.4767], ["N", 1.0, 0.3333, 0.4767], ["Ga", 0.1667, 0.6667, 0.4348], ["Ga", 0.3333, 1.0, 0.4348], ["Ga", 0.1667, 0.1667, 0.4348], ["Ga", 0.3333, 0.5, 0.4348], ["Ga", 0.5, 0.8333, 0.4348], ["Ga", 0.5, 0.3333, 0.4348], ["Ga", 0.6667, 0.6667, 0.4348], ["Ga", 0.8333, 1.0, 0.4348], ["Ga", 0.6667, 0.1667, 0.4348], ["Ga", 0.8333, 0.5, 0.4348], ["Ga", 0.0, 0.8333, 0.4348], ["Ga", 1.0, 0.3333, 0.4348], ["N", 0.0, 0.5, 0.421], ["N", 0.1667, 0.8333, 0.421], ["N", 0.0, 0.0, 0.421], ["N", 0.1667, 0.3333, 0.421], ["N", 0.3333, 0.6667, 0.421], ["N", 0.3333, 0.1667, 0.421], ["N", 0.5, 0.5, 0.421], ["N", 0.6667, 0.8333, 0.421], ["N", 0.5, 0.0, 0.421], ["N", 0.6667, 0.3333, 0.421], ["N", 0.8333, 0.6667, 0.421], ["N", 0.8333, 0.1667, 0.421], ["Ga", 0.0, 0.5, 0.379], ["Ga", 0.1667, 0.8333, 0.379], ["Ga", 0.0, 0.0, 0.379], ["Ga", 0.1667, 0.3333, 0.379], ["Ga", 0.3333, 0.6667, 0.379], ["Ga", 0.3333, 0.1667, 0.379], ["Ga", 0.5, 0.5, 0.379], ["Ga", 0.6667, 0.8333, 0.379], ["Ga", 0.5, 0.0, 0.379], ["Ga", 0.6667, 0.3333, 0.379], ["Ga", 0.8333, 0.6667, 0.379], ["Ga", 0.8333, 0.1667, 0.379], ["N", 0.1667, 0.6667, 0.3653], ["N", 0.3333, 1.0, 0.3653], ["N", 0.1667, 0.1667, 0.3653], ["N", 0.3333, 0.5, 0.3653], ["N", 0.5, 0.8333, 0.3653], ["N", 0.5, 0.3333, 0.3653], ["N", 0.6667, 0.6667, 0.3653], ["N", 0.8333, 1.0, 0.3653], ["N", 0.6667, 0.1667, 0.3653], ["N", 0.8333, 0.5, 0.3653], ["N", 0.0, 0.8333, 0.3653], ["N", 1.0, 0.3333, 0.3653], ["H", 0.3333, 1.0, 0.3434], ["H", 0.1667, 0.1667, 0.3434], ["H", 0.3333, 0.5, 0.3434], ["H", 0.5, 0.8333, 0.3434], ["H", 0.6667, 0.6667, 0.3434], ["H", 0.6667, 0.1667, 0.3434], ["H", 0.8333, 0.5, 0.3434], ["H", 0.0, 0.8333, 0.3434], ["H", 1.0, 0.3333, 0.3434], ["Ga", 0.0, 0.4981, 0.0012], ["Ga", 0.168, 0.8349, 0.0018], ["Ga", 0.0007, 0.0006, 0.9995], ["Ga", 0.1685, 0.3317, 0.9993], ["Ga", 0.3325, 0.6653, 0.0006], ["Ga", 0.3357, 0.1638, 0.9977], ["Ga", 0.4989, 0.4987, 0.9998], ["Ga", 0.6641, 0.8294, 0.9994], ["Ga", 0.5015, 0.998, 0.0017], ["Ga", 0.6668, 0.3318, 0.9996], ["Ga", 0.8349, 0.6677, 0.0007], ["Ga", 0.8332, 0.1651, 0.0027], ["N", 0.1663, 0.6657, 0.0134], ["N", 0.3356, 0.0006, 0.0142], ["N", 0.1697, 0.164, 0.013], ["N", 0.3337, 0.4995, 0.014], ["N", 0.4998, 0.8309, 0.0142], ["N", 0.5004, 0.3327, 0.0124], ["N", 0.6662, 0.6648, 0.0134], ["N", 0.8313, 0.9957, 0.0133], ["N", 0.6666, 0.1673, 0.0148], ["N", 0.8321, 0.499, 0.0135], ["N", 0.0001, 0.8343, 0.0147], ["N", 0.0025, 0.3321, 0.0143], ["Ga", 0.1669, 0.6666, 0.0558], ["Ga", 0.3337, 0.001, 0.0558], ["Ga", 0.1675, 0.1662, 0.055], ["Ga", 0.3333, 0.4996, 0.0556], ["Ga", 0.5003, 0.833, 0.0559], ["Ga", 0.4998, 0.333, 0.055], ["Ga", 0.6665, 0.6664, 0.0555], ["Ga", 0.8332, 0.9987, 0.0556], ["Ga", 0.6665, 0.1672, 0.0562], ["Ga", 0.8328, 0.4998, 0.0556], ["Ga", 0.9999, 0.8338, 0.056], ["Ga", 0.0012, 0.3333, 0.0559], ["N", 0.0, 0.5, 0.0694], ["N", 0.1667, 0.8333, 0.0694], ["N", 0.0, 0.0, 0.0694], ["N", 0.1667, 0.3333, 0.0694], ["N", 0.3333, 0.6667, 0.0694], ["N", 0.3333, 0.1667, 0.0694], ["N", 0.5, 0.5, 0.0694], ["N", 0.6667, 0.8333, 0.0694], ["N", 0.5, 0.0, 0.0694], ["N", 0.6667, 0.3333, 0.0694], ["N", 0.8333, 0.6667, 0.0694], ["N", 0.8333, 0.1667, 0.0694], ["Ga", 0.0, 0.5, 0.1114], ["Ga", 0.1667, 0.8333, 0.1114], ["Ga", 0.0, 0.0, 0.1114], ["Ga", 0.1667, 0.3333, 0.1114], ["Ga", 0.3333, 0.6667, 0.1114], ["Ga", 0.3333, 0.1667, 0.1114], ["Ga", 0.5, 0.5, 0.1114], ["Ga", 0.6667, 0.8333, 0.1114], ["Ga", 0.5, 0.0, 0.1114], ["Ga", 0.6667, 0.3333, 0.1114], ["Ga", 0.8333, 0.6667, 0.1114], ["Ga", 0.8333, 0.1667, 0.1114], ["N", 0.1667, 0.6667, 0.1252], ["N", 0.3333, 1.0, 0.1252], ["N", 0.1667, 0.1667, 0.1252], ["N", 0.3333, 0.5, 0.1252], ["N", 0.5, 0.8333, 0.1252], ["N", 0.5, 0.3333, 0.1252], ["N", 0.6667, 0.6667, 0.1252], ["N", 0.8333, 1.0, 0.1252], ["N", 0.6667, 0.1667, 0.1252], ["N", 0.8333, 0.5, 0.1252], ["N", 0.0, 0.8333, 0.1252], ["N", 1.0, 0.3333, 0.1252], ["Ga", 0.1667, 0.6667, 0.1671], ["Ga", 0.3333, 1.0, 0.1671], ["Ga", 0.1667, 0.1667, 0.1671], ["Ga", 0.3333, 0.5, 0.1671], ["Ga", 0.5, 0.8333, 0.1671], ["Ga", 0.5, 0.3333, 0.1671], ["Ga", 0.6667, 0.6667, 0.1671], ["Ga", 0.8333, 1.0, 0.1671], ["Ga", 0.6667, 0.1667, 0.1671], ["Ga", 0.8333, 0.5, 0.1671], ["Ga", 0.0, 0.8333, 0.1671], ["Ga", 1.0, 0.3333, 0.1671], ["N", 0.0, 0.5, 0.1809], ["N", 0.1667, 0.8333, 0.1809], ["N", 0.0, 0.0, 0.1809], ["N", 0.1667, 0.3333, 0.1809], ["N", 0.3333, 0.6667, 0.1809], ["N", 0.3333, 0.1667, 0.1809], ["N", 0.5, 0.5, 0.1809], ["N", 0.6667, 0.8333, 0.1809], ["N", 0.5, 0.0, 0.1809], ["N", 0.6667, 0.3333, 0.1809], ["N", 0.8333, 0.6667, 0.1809], ["N", 0.8333, 0.1667, 0.1809], ["Ga", 0.0, 0.5, 0.2229], ["Ga", 0.1667, 0.8333, 0.2229], ["Ga", 0.0, 0.0, 0.2229], ["Ga", 0.1667, 0.3333, 0.2229], ["Ga", 0.3333, 0.6667, 0.2229], ["Ga", 0.3333, 0.1667, 0.2229], ["Ga", 0.5, 0.5, 0.2229], ["Ga", 0.6667, 0.8333, 0.2229], ["Ga", 0.5, 0.0, 0.2229], ["Ga", 0.6667, 0.3333, 0.2229], ["Ga", 0.8333, 0.6667, 0.2229], ["Ga", 0.8333, 0.1667, 0.2229], ["N", 0.1667, 0.6667, 0.2366], ["N", 0.3333, 1.0, 0.2366], ["N", 0.1667, 0.1667, 0.2366], ["N", 0.3333, 0.5, 0.2366], ["N", 0.5, 0.8333, 0.2366], ["N", 0.5, 0.3333, 0.2366], ["N", 0.6667, 0.6667, 0.2366], ["N", 0.8333, 1.0, 0.2366], ["N", 0.6667, 0.1667, 0.2366], ["N", 0.8333, 0.5, 0.2366], ["N", 0.0, 0.8333, 0.2366], ["N", 1.0, 0.3333, 0.2366], ["H", 0.3333, 1.0, 0.2585], ["H", 0.1667, 0.1667, 0.2585], ["H", 0.3333, 0.5, 0.2585], ["H", 0.5, 0.8333, 0.2585], ["H", 0.6667, 0.6667, 0.2585], ["H", 0.6667, 0.1667, 0.2585], ["H", 0.8333, 0.5, 0.2585], ["H", 0.0, 0.8333, 0.2585], ["H", 1.0, 0.3333, 0.2585], ["O", 0.5613, 0.9327, 0.8307], ["O", 0.1416, 0.9981, 0.9074], ["O", 0.0083, 0.7255, 0.9095], ["O", 0.1333, 0.0016, 0.7067], ["Ta", 0.4749, 0.6474, 0.9397], ["O", 0.9928, 0.9917, 0.9594], ["Nd", 0.4957, 0.1022, 0.7396], ["Ta", 0.4806, 0.6248, 0.871], ["O", 0.1161, 0.2708, 0.6388], ["O", 0.4776, 0.4559, 0.865], ["O", 0.095, 0.8058, 0.7624], ["Nd", 0.6866, 0.7008, 0.6702], ["O", 0.1245, 0.6577, 0.689], ["O", 0.4745, 0.6138, 0.7643], ["O", 0.8709, 0.4181, 0.9025], ["Ta", 0.424, 0.9814, 0.8095], ["Nd", 0.6588, 0.3962, 0.8781], ["O", 0.1592, 0.8522, 0.9627], ["O", 0.0752, 0.3928, 0.8619], ["Ta", 0.9737, 0.8266, 0.881], ["O", 0.9962, 0.1844, 0.7297], ["Ta", 0.8104, 0.0612, 0.7137], ["O", 0.8508, 0.2503, 0.6934], ["O", 0.4735, 0.9191, 0.7751], ["O", 0.6231, 0.7083, 0.8396], ["O", 0.6641, 0.4736, 0.8277], ["Nd", 0.7641, 0.9863, 0.9246], ["O", 0.3428, 0.6334, 0.8519], ["O", 0.4275, 0.0787, 0.847], ["O", 0.2553, 0.3505, 0.7521], ["Nd", 0.7879, 0.4226, 0.7915], ["O", 0.3446, 0.6657, 0.9605], ["O", 0.83, 0.0858, 0.8058], ["O", 0.1704, 0.1992, 0.8083], ["Ta", 0.2986, 0.0442, 0.8798], ["O", 0.8521, 0.5399, 0.746], ["O", 0.1543, 0.8722, 0.8606], ["O", 0.8179, 0.1786, 0.64], ["O", 0.3701, 0.5218, 0.9083], ["Nd", 0.1145, 0.4204, 0.6715], ["O", 0.133, 0.8194, 0.6436], ["O", 0.9165, 0.7505, 0.6893], ["O", 0.7552, 0.2562, 0.7476], ["O", 0.8372, 0.4799, 0.6875], ["O", 0.8356, 0.651, 0.6391], ["Nd", 0.2188, 0.7103, 0.7528], ["Nd", 0.2488, 0.2661, 0.924], ["O", 0.5172, 0.5043, 0.6432], ["Nd", 0.3874, 0.2906, 0.8228], ["O", 0.8096, 0.6433, 0.8714], ["Nd", 0.4577, 0.3169, 0.6743], ["Ta", 0.8695, 0.4091, 0.7225], ["O", 0.5003, 0.5154, 0.9594], ["O", 0.544, 0.3929, 0.7737], ["O", 0.6432, 0.2979, 0.6422], ["O", 0.3482, 0.8798, 0.7216], ["Ta", 0.9131, 0.2931, 0.8805], ["O", 0.5084, 0.0048, 0.9624], ["Nd", 0.3403, 0.8419, 0.6724], ["Nd", 0.9271, 0.8095, 0.7371], ["O", 0.0283, 0.4592, 0.7988], ["Ta", 0.9742, 0.6437, 0.6657], ["O", 0.5383, 0.5121, 0.7113], ["Nd", 0.6251, 0.8226, 0.7876], ["Nd", 0.1187, 0.6064, 0.8381], ["O", 0.3692, 0.1665, 0.9579], ["Ta", 0.7823, 0.6771, 0.8289], ["Ta", 0.8389, 0.3193, 0.9414], ["O", 0.0535, 0.4647, 0.73], ["O", 0.1985, 0.2553, 0.6905], ["O", 0.8808, 0.8754, 0.9082], ["O", 0.936, 0.6456, 0.819], ["O", 0.821, 0.1643, 0.9631], ["O", 0.5226, 0.0139, 0.6423], ["O", 0.86, 0.6945, 0.9615], ["O", 0.3752, 0.2323, 0.729], ["O", 0.6388, 0.8101, 0.9591], ["Ta", 0.6754, 0.1658, 0.6644], ["O", 0.7991, 0.7551, 0.7907], ["O", 0.6271, 0.171, 0.8056], ["Ta", 0.0104, 0.839, 0.9425], ["O", 0.0703, 0.0412, 0.7598], ["O", 0.7856, 0.3019, 0.8497], ["O", 0.2574, 0.1741, 0.864], ["O", 0.7156, 0.8526, 0.6389], ["O", 0.9531, 0.2418, 0.9166], ["Ta", 0.4561, 0.4503, 0.7477], ["O", 0.3795, 0.973, 0.9093], ["O", 0.1875, 0.3253, 0.9612], ["O", 0.7433, 0.9362, 0.7446], ["O", 0.5734, 0.7609, 0.903], ["O", 0.9716, 0.4671, 0.9621], ["O", 0.8098, 0.0973, 0.8683], ["O", 0.6698, 0.1674, 0.9154], ["O", 0.9965, 0.5074, 0.6407], ["O", 0.6742, 0.3127, 0.9587], ["O", 0.6332, 0.0076, 0.6939], ["Nd", 0.0969, 0.9438, 0.8034], ["O", 0.924, 0.8706, 0.8428], ["Ta", 0.7225, 0.1098, 0.8321], ["Ta", 0.4909, 0.117, 0.9349], ["Ta", 0.1749, 0.1642, 0.7277], ["O", 0.4528, 0.2294, 0.9032], ["O", 0.2547, 0.8119, 0.8107], ["O", 0.8658, 0.9648, 0.6908], ["O", 0.5704, 0.2057, 0.6943], ["Nd", 0.0791, 0.0453, 0.6609], ["Nd", 0.0438, 0.2661, 0.7808], ["O", 0.3032, 0.1408, 0.6423], ["O", 0.3118, 0.6464, 0.6456], ["O", 0.3511, 0.0833, 0.7911]]}, "structure_after_r2scan": {"lattice_angstrom": [[9.567, 5.524, 0.0], [-9.567, 5.524, 0.0], [0.0, 0.0, 46.614]], "sites_fractional": [["Ga", 0.9972, 0.5001, 0.6024], ["Ga", 0.1605, 0.8296, 0.6041], ["Ga", 0.9932, 0.996, 0.5916], ["Ga", 0.1602, 0.3305, 0.6013], ["Ga", 0.3319, 0.6668, 0.6064], ["Ga", 0.3285, 0.162, 0.6045], ["Ga", 0.4994, 0.5, 0.6047], ["Ga", 0.6716, 0.836, 0.6027], ["Ga", 0.5027, 0.0005, 0.602], ["Ga", 0.6621, 0.3285, 0.6031], ["Ga", 0.8258, 0.6605, 0.6011], ["Ga", 0.8315, 0.1696, 0.5999], ["N", 0.1668, 0.6678, 0.5893], ["N", 0.3297, 0.996, 0.59], ["N", 0.1646, 0.1638, 0.5877], ["N", 0.3313, 0.4998, 0.5903], ["N", 0.4997, 0.8307, 0.5899], ["N", 0.4944, 0.3301, 0.5898], ["N", 0.6629, 0.6645, 0.588], ["N", 0.831, 0.0037, 0.5858], ["N", 0.6626, 0.1658, 0.5868], ["N", 0.8284, 0.4951, 0.5883], ["N", 0.9959, 0.8287, 0.5878], ["N", 0.9978, 0.3363, 0.5872], ["Ga", 0.1676, 0.6666, 0.5473], ["Ga", 0.333, 0.9997, 0.5474], ["Ga", 0.1696, 0.1692, 0.5454], ["Ga", 0.3344, 0.5016, 0.5477], ["Ga", 0.4991, 0.8323, 0.5474], ["Ga", 0.4997, 0.3335, 0.5475], ["Ga", 0.6654, 0.6659, 0.5466], ["Ga", 0.8302, 0.0004, 0.5444], ["Ga", 0.6655, 0.1669, 0.5459], ["Ga", 0.8325, 0.4981, 0.5466], ["Ga", 0.0, 0.8298, 0.5452], ["Ga", 0.9998, 0.3345, 0.546], ["N", 0.0, 0.5, 0.5325], ["N", 0.1667, 0.8333, 0.5325], ["N", 0.0, 0.0, 0.5325], ["N", 0.1667, 0.3333, 0.5325], ["N", 0.3333, 0.6667, 0.5325], ["N", 0.3333, 0.1667, 0.5325], ["N", 0.5, 0.5, 0.5325], ["N", 0.6667, 0.8333, 0.5325], ["N", 0.5, 0.0, 0.5325], ["N", 0.6667, 0.3333, 0.5325], ["N", 0.8333, 0.6667, 0.5325], ["N", 0.8333, 0.1667, 0.5325], ["Ga", 0.0, 0.5, 0.4905], ["Ga", 0.1667, 0.8333, 0.4905], ["Ga", 0.0, 0.0, 0.4905], ["Ga", 0.1667, 0.3333, 0.4905], ["Ga", 0.3333, 0.6667, 0.4905], ["Ga", 0.3333, 0.1667, 0.4905], ["Ga", 0.5, 0.5, 0.4905], ["Ga", 0.6667, 0.8333, 0.4905], ["Ga", 0.5, 0.0, 0.4905], ["Ga", 0.6667, 0.3333, 0.4905], ["Ga", 0.8333, 0.6667, 0.4905], ["Ga", 0.8333, 0.1667, 0.4905], ["N", 0.1667, 0.6667, 0.4767], ["N", 0.3333, 1.0, 0.4767], ["N", 0.1667, 0.1667, 0.4767], ["N", 0.3333, 0.5, 0.4767], ["N", 0.5, 0.8333, 0.4767], ["N", 0.5, 0.3333, 0.4767], ["N", 0.6667, 0.6667, 0.4767], ["N", 0.8333, 1.0, 0.4767], ["N", 0.6667, 0.1667, 0.4767], ["N", 0.8333, 0.5, 0.4767], ["N", 0.0, 0.8333, 0.4767], ["N", 1.0, 0.3333, 0.4767], ["Ga", 0.1667, 0.6667, 0.4348], ["Ga", 0.3333, 1.0, 0.4348], ["Ga", 0.1667, 0.1667, 0.4348], ["Ga", 0.3333, 0.5, 0.4348], ["Ga", 0.5, 0.8333, 0.4348], ["Ga", 0.5, 0.3333, 0.4348], ["Ga", 0.6667, 0.6667, 0.4348], ["Ga", 0.8333, 1.0, 0.4348], ["Ga", 0.6667, 0.1667, 0.4348], ["Ga", 0.8333, 0.5, 0.4348], ["Ga", 0.0, 0.8333, 0.4348], ["Ga", 1.0, 0.3333, 0.4348], ["N", 0.0, 0.5, 0.421], ["N", 0.1667, 0.8333, 0.421], ["N", 0.0, 0.0, 0.421], ["N", 0.1667, 0.3333, 0.421], ["N", 0.3333, 0.6667, 0.421], ["N", 0.3333, 0.1667, 0.421], ["N", 0.5, 0.5, 0.421], ["N", 0.6667, 0.8333, 0.421], ["N", 0.5, 0.0, 0.421], ["N", 0.6667, 0.3333, 0.421], ["N", 0.8333, 0.6667, 0.421], ["N", 0.8333, 0.1667, 0.421], ["Ga", 0.0, 0.5, 0.379], ["Ga", 0.1667, 0.8333, 0.379], ["Ga", 0.0, 0.0, 0.379], ["Ga", 0.1667, 0.3333, 0.379], ["Ga", 0.3333, 0.6667, 0.379], ["Ga", 0.3333, 0.1667, 0.379], ["Ga", 0.5, 0.5, 0.379], ["Ga", 0.6667, 0.8333, 0.379], ["Ga", 0.5, 0.0, 0.379], ["Ga", 0.6667, 0.3333, 0.379], ["Ga", 0.8333, 0.6667, 0.379], ["Ga", 0.8333, 0.1667, 0.379], ["N", 0.1667, 0.6667, 0.3653], ["N", 0.3333, 1.0, 0.3653], ["N", 0.1667, 0.1667, 0.3653], ["N", 0.3333, 0.5, 0.3653], ["N", 0.5, 0.8333, 0.3653], ["N", 0.5, 0.3333, 0.3653], ["N", 0.6667, 0.6667, 0.3653], ["N", 0.8333, 1.0, 0.3653], ["N", 0.6667, 0.1667, 0.3653], ["N", 0.8333, 0.5, 0.3653], ["N", 0.0, 0.8333, 0.3653], ["N", 1.0, 0.3333, 0.3653], ["H", 0.3333, 1.0, 0.3434], ["H", 0.1667, 0.1667, 0.3434], ["H", 0.3333, 0.5, 0.3434], ["H", 0.5, 0.8333, 0.3434], ["H", 0.6667, 0.6667, 0.3434], ["H", 0.6667, 0.1667, 0.3434], ["H", 0.8333, 0.5, 0.3434], ["H", 0.0, 0.8333, 0.3434], ["H", 1.0, 0.3333, 0.3434], ["Ga", 0.0028, 0.5003, 0.0011], ["Ga", 0.1705, 0.839, 0.0016], ["Ga", 0.0012, 0.0028, 0.9991], ["Ga", 0.1707, 0.3328, 0.9982], ["Ga", 0.3355, 0.6678, 0.9999], ["Ga", 0.3396, 0.1668, 0.9975], ["Ga", 0.5013, 0.502, 0.9989], ["Ga", 0.6675, 0.8336, 0.9992], ["Ga", 0.5031, 0.0, 0.0019], ["Ga", 0.6693, 0.3338, 0.9994], ["Ga", 0.8395, 0.6716, 0.9988], ["Ga", 0.8361, 0.1683, 0.0028], ["N", 0.1695, 0.6692, 0.013], ["N", 0.3382, 0.0035, 0.0144], ["N", 0.1717, 0.1649, 0.0127], ["N", 0.3363, 0.5021, 0.0134], ["N", 0.5023, 0.8327, 0.0141], ["N", 0.5038, 0.3369, 0.0123], ["N", 0.67, 0.6678, 0.0125], ["N", 0.8333, 0.9987, 0.0136], ["N", 0.6689, 0.1696, 0.0148], ["N", 0.8348, 0.5023, 0.013], ["N", 0.0019, 0.8367, 0.0144], ["N", 0.0059, 0.335, 0.0144], ["Ga", 0.1675, 0.6672, 0.0555], ["Ga", 0.334, 0.0014, 0.0558], ["Ga", 0.1677, 0.1662, 0.0547], ["Ga", 0.3336, 0.4999, 0.0552], ["Ga", 0.5005, 0.833, 0.0557], ["Ga", 0.5002, 0.3337, 0.0548], ["Ga", 0.6672, 0.6666, 0.0549], ["Ga", 0.8334, 0.9991, 0.0556], ["Ga", 0.6667, 0.1674, 0.0561], ["Ga", 0.833, 0.5005, 0.0552], ["Ga", 0.9997, 0.834, 0.0557], ["Ga", 0.0018, 0.3338, 0.0558], ["N", 0.0, 0.5, 0.0694], ["N", 0.1667, 0.8333, 0.0694], ["N", 0.0, 0.0, 0.0694], ["N", 0.1667, 0.3333, 0.0694], ["N", 0.3333, 0.6667, 0.0694], ["N", 0.3333, 0.1667, 0.0694], ["N", 0.5, 0.5, 0.0694], ["N", 0.6667, 0.8333, 0.0694], ["N", 0.5, 0.0, 0.0694], ["N", 0.6667, 0.3333, 0.0694], ["N", 0.8333, 0.6667, 0.0694], ["N", 0.8333, 0.1667, 0.0694], ["Ga", 0.0, 0.5, 0.1114], ["Ga", 0.1667, 0.8333, 0.1114], ["Ga", 0.0, 0.0, 0.1114], ["Ga", 0.1667, 0.3333, 0.1114], ["Ga", 0.3333, 0.6667, 0.1114], ["Ga", 0.3333, 0.1667, 0.1114], ["Ga", 0.5, 0.5, 0.1114], ["Ga", 0.6667, 0.8333, 0.1114], ["Ga", 0.5, 0.0, 0.1114], ["Ga", 0.6667, 0.3333, 0.1114], ["Ga", 0.8333, 0.6667, 0.1114], ["Ga", 0.8333, 0.1667, 0.1114], ["N", 0.1667, 0.6667, 0.1252], ["N", 0.3333, 1.0, 0.1252], ["N", 0.1667, 0.1667, 0.1252], ["N", 0.3333, 0.5, 0.1252], ["N", 0.5, 0.8333, 0.1252], ["N", 0.5, 0.3333, 0.1252], ["N", 0.6667, 0.6667, 0.1252], ["N", 0.8333, 1.0, 0.1252], ["N", 0.6667, 0.1667, 0.1252], ["N", 0.8333, 0.5, 0.1252], ["N", 0.0, 0.8333, 0.1252], ["N", 1.0, 0.3333, 0.1252], ["Ga", 0.1667, 0.6667, 0.1671], ["Ga", 0.3333, 1.0, 0.1671], ["Ga", 0.1667, 0.1667, 0.1671], ["Ga", 0.3333, 0.5, 0.1671], ["Ga", 0.5, 0.8333, 0.1671], ["Ga", 0.5, 0.3333, 0.1671], ["Ga", 0.6667, 0.6667, 0.1671], ["Ga", 0.8333, 1.0, 0.1671], ["Ga", 0.6667, 0.1667, 0.1671], ["Ga", 0.8333, 0.5, 0.1671], ["Ga", 0.0, 0.8333, 0.1671], ["Ga", 1.0, 0.3333, 0.1671], ["N", 0.0, 0.5, 0.1809], ["N", 0.1667, 0.8333, 0.1809], ["N", 0.0, 0.0, 0.1809], ["N", 0.1667, 0.3333, 0.1809], ["N", 0.3333, 0.6667, 0.1809], ["N", 0.3333, 0.1667, 0.1809], ["N", 0.5, 0.5, 0.1809], ["N", 0.6667, 0.8333, 0.1809], ["N", 0.5, 0.0, 0.1809], ["N", 0.6667, 0.3333, 0.1809], ["N", 0.8333, 0.6667, 0.1809], ["N", 0.8333, 0.1667, 0.1809], ["Ga", 0.0, 0.5, 0.2229], ["Ga", 0.1667, 0.8333, 0.2229], ["Ga", 0.0, 0.0, 0.2229], ["Ga", 0.1667, 0.3333, 0.2229], ["Ga", 0.3333, 0.6667, 0.2229], ["Ga", 0.3333, 0.1667, 0.2229], ["Ga", 0.5, 0.5, 0.2229], ["Ga", 0.6667, 0.8333, 0.2229], ["Ga", 0.5, 0.0, 0.2229], ["Ga", 0.6667, 0.3333, 0.2229], ["Ga", 0.8333, 0.6667, 0.2229], ["Ga", 0.8333, 0.1667, 0.2229], ["N", 0.1667, 0.6667, 0.2366], ["N", 0.3333, 1.0, 0.2366], ["N", 0.1667, 0.1667, 0.2366], ["N", 0.3333, 0.5, 0.2366], ["N", 0.5, 0.8333, 0.2366], ["N", 0.5, 0.3333, 0.2366], ["N", 0.6667, 0.6667, 0.2366], ["N", 0.8333, 1.0, 0.2366], ["N", 0.6667, 0.1667, 0.2366], ["N", 0.8333, 0.5, 0.2366], ["N", 0.0, 0.8333, 0.2366], ["N", 1.0, 0.3333, 0.2366], ["H", 0.3333, 1.0, 0.2585], ["H", 0.1667, 0.1667, 0.2585], ["H", 0.3333, 0.5, 0.2585], ["H", 0.5, 0.8333, 0.2585], ["H", 0.6667, 0.6667, 0.2585], ["H", 0.6667, 0.1667, 0.2585], ["H", 0.8333, 0.5, 0.2585], ["H", 0.0, 0.8333, 0.2585], ["H", 1.0, 0.3333, 0.2585], ["O", 0.5692, 0.9499, 0.8326], ["O", 0.1777, 0.0354, 0.9138], ["O", 0.0248, 0.7489, 0.9076], ["O", 0.1241, 0.0184, 0.7052], ["Ta", 0.4878, 0.6631, 0.9388], ["O", 0.9788, 0.9896, 0.9591], ["Nd", 0.4995, 0.1115, 0.7404], ["Ta", 0.4967, 0.6422, 0.8695], ["O", 0.1217, 0.2974, 0.6392], ["O", 0.4985, 0.4762, 0.8638], ["O", 0.0785, 0.814, 0.7613], ["Nd", 0.6931, 0.7042, 0.6706], ["O", 0.1315, 0.6788, 0.6907], ["O", 0.5112, 0.6117, 0.7663], ["O", 0.8605, 0.4185, 0.9027], ["Ta", 0.438, 0.0035, 0.8095], ["Nd", 0.6683, 0.4042, 0.8747], ["O", 0.1688, 0.8701, 0.9629], ["O", 0.0889, 0.4284, 0.8631], ["Ta", 0.9668, 0.8245, 0.8778], ["O", 0.9944, 0.1843, 0.7314], ["Ta", 0.8027, 0.0655, 0.7166], ["O", 0.8553, 0.2411, 0.6899], ["O", 0.4904, 0.9375, 0.7764], ["O", 0.6375, 0.7226, 0.8366], ["O", 0.6628, 0.4769, 0.8231], ["Nd", 0.785, 0.0015, 0.9258], ["O", 0.3588, 0.6435, 0.8488], ["O", 0.4307, 0.1127, 0.8462], ["O", 0.2752, 0.3548, 0.7548], ["Nd", 0.7975, 0.4212, 0.7912], ["O", 0.3545, 0.6745, 0.9599], ["O", 0.8348, 0.0859, 0.8043], ["O", 0.1709, 0.1887, 0.812], ["Ta", 0.3042, 0.0651, 0.8825], ["O", 0.8951, 0.5249, 0.7471], ["O", 0.1588, 0.9095, 0.8612], ["O", 0.8093, 0.1639, 0.6382], ["O", 0.3878, 0.5389, 0.9069], ["Nd", 0.1502, 0.4646, 0.671], ["O", 0.1298, 0.819, 0.644], ["O", 0.9029, 0.7368, 0.6929], ["O", 0.7612, 0.2245, 0.7423], ["O", 0.8491, 0.4762, 0.6882], ["O", 0.8344, 0.6492, 0.6403], ["Nd", 0.171, 0.7016, 0.7422], ["Nd", 0.3, 0.2975, 0.9255], ["O", 0.5217, 0.5104, 0.644], ["Nd", 0.3874, 0.292, 0.8272], ["O", 0.8072, 0.6467, 0.8692], ["Nd", 0.4603, 0.3174, 0.6742], ["Ta", 0.885, 0.394, 0.7202], ["O", 0.5042, 0.5223, 0.958], ["O", 0.5866, 0.3896, 0.7641], ["O", 0.644, 0.2971, 0.6424], ["O", 0.345, 0.8973, 0.721], ["Ta", 0.9258, 0.3118, 0.8801], ["O", 0.5085, 0.0052, 0.9629], ["Nd", 0.3361, 0.8705, 0.6727], ["Nd", 0.923, 0.8492, 0.7372], ["O", 0.0389, 0.4513, 0.7959], ["Ta", 0.9726, 0.6505, 0.667], ["O", 0.5409, 0.5185, 0.7088], ["Nd", 0.6251, 0.8286, 0.7888], ["Nd", 0.1355, 0.6087, 0.8315], ["O", 0.3877, 0.1804, 0.9585], ["Ta", 0.7864, 0.6801, 0.8242], ["Ta", 0.8484, 0.3246, 0.9413], ["O", 0.0761, 0.4607, 0.7212], ["O", 0.204, 0.2832, 0.6914], ["O", 0.904, 0.9036, 0.9043], ["O", 0.9399, 0.6381, 0.8187], ["O", 0.8325, 0.1699, 0.9634], ["O", 0.5203, 0.0116, 0.6419], ["O", 0.8764, 0.7052, 0.9599], ["O", 0.3807, 0.2369, 0.7255], ["O", 0.6505, 0.8215, 0.9587], ["Ta", 0.6773, 0.162, 0.6643], ["O", 0.8051, 0.7599, 0.7873], ["O", 0.6441, 0.1856, 0.8055], ["Ta", 0.0255, 0.8579, 0.9411], ["O", 0.0876, 0.0613, 0.7606], ["O", 0.7964, 0.3133, 0.8488], ["O", 0.2794, 0.2142, 0.8711], ["O", 0.7415, 0.8619, 0.6383], ["O", 0.9614, 0.2576, 0.9163], ["Ta", 0.4776, 0.4516, 0.7463], ["O", 0.3952, 0.9895, 0.9076], ["O", 0.1914, 0.3241, 0.9607], ["O", 0.7475, 0.9316, 0.7465], ["O", 0.5896, 0.7788, 0.902], ["O", 0.9798, 0.4729, 0.962], ["O", 0.8361, 0.1183, 0.8667], ["O", 0.6823, 0.1568, 0.9172], ["O", 0.0046, 0.5169, 0.6419], ["O", 0.6819, 0.3132, 0.9589], ["O", 0.631, 0.0056, 0.6941], ["Nd", 0.1126, 0.9472, 0.8026], ["O", 0.9304, 0.8694, 0.8384], ["Ta", 0.7372, 0.1192, 0.8318], ["Ta", 0.5071, 0.1249, 0.9351], ["Ta", 0.1835, 0.1812, 0.7275], ["O", 0.4875, 0.2534, 0.9049], ["O", 0.263, 0.8406, 0.8135], ["O", 0.8598, 0.965, 0.6937], ["O", 0.5648, 0.1987, 0.6931], ["Nd", 0.068, 0.0889, 0.6623], ["Nd", 0.0538, 0.2527, 0.7826], ["O", 0.2935, 0.1471, 0.6435], ["O", 0.3214, 0.6692, 0.6465], ["O", 0.3687, 0.1036, 0.7892]]}, "definitions": "The barrier for holes is the channel's valence edge less the insulator's, and that for electrons is the insulator's conduction edge less the channel's. By our own rule, the glass's valence edge passes over one filled level for every 20 anions, which in oxides usually puts it 0.2 to 0.7 eV under the highest, and with nitrogen can put it further. Its conduction edge passes over up to as many empty levels that are spread over fewer than ten atoms.", "run_times": ["r²SCAN and HSE06 on the channel's crystal in our DFT code (4 atoms): 11 s on 16 vCPUs (Intel Xeon).", "melt, quench and vibrations of the glass with PET-MAD, 6 runs (96 atoms): 1,132 to 1,671 s each on 4 vCPUs (AMD EPYC, Intel Xeon).", "r²SCAN relaxation of the glass in our DFT code, 6 runs (96 atoms): 250 to 911 s each on 16 vCPUs (AMD EPYC, Intel Xeon).", "levels of the glass in our DFT code, once with HSE06 and twice with dielectric-dependent PBE0, 6 runs (96 atoms): 304 to 389 s each on 16 vCPUs (Intel Xeon).", "melt and quench of the insulator on the channel with PET-MAD, 10 runs (279 atoms): 977 to 1,792 s each on 16 vCPUs (AMD EPYC).", "r²SCAN relaxation of the stack in our DFT code, 10 runs (369 atoms): 523 to 951 s each on 16 vCPUs (AMD EPYC, Intel Xeon)."]}